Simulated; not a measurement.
{"formula": "Ga2GeTe", "space_group": "I-42d", "property": "point defect", "of": {"defect": "Mg on Ga's site"}, "method": {"name": "r²SCAN+rVV10 supercell at one k-point, searched from several starting structures in PBEsol, corrected for its size, and set against HSE06's band edges", "program": "VASP 6.6.1, with our DFT code for the band edges and the permittivity, and pydefect 0.10.1 for the correction", "known_error": "Twenty-four acceptors' levels were 0.26 eV from measured ones on average, and mostly too deep; formation energies were 0.5 eV off for Schottky and Frenkel pairs, nearly all in halides, and a like calculation of neutral oxygen vacancies was 0.8 eV off."}, "notes": ["Charges from +1 to −1 were calculated, in a supercell of 48 atoms whose images lie 11.1 Å apart. There, at one mean-value k-point, away from Γ, VASP relaxed seven defect structures with PBEsol, and then, with r²SCAN+rVV10, the best at each charge that the defect held. A relaxation stops, often at its first step in the second functional, once it is predicted to gain under 4 meV more in the first or 8 meV in the second, and that gain is counted. One that runs out of steps may have up to 50 meV left. The size correction (after Kumagai and Oba) uses a static permittivity of 15.7 to 16.3 by axis.", "Only the nearest neighbours are listed, so longer bonds may be left out.", "The remaining notes are on the crystal's structure and ground state.", "Without spin–orbit coupling, a narrow gap in r²SCAN+rVV10 of a compound of Sb, Te, Hg or Tl can be too wide as well as too narrow.", "With spin–orbit coupling a gap in r²SCAN+rVV10 is usually too narrow, so it needn't be nearer the real one than the gap without."], "caution": "Some of these results are doubtful; see the notes after them.", "structure": {"cell": {"a": 5.934, "c": 11.879}, "sites": [["Ga", "8d", 0.2056, 0.25, 0.125], ["Ge", "4a", 0, 0, 0], ["Te", "4b", 0, 0, 0.5]], "relaxed_in": "r²SCAN+rVV10", "starting_structure": "a calculated one from the Alexandria database"}, "values": {"host_band_gap_eV": 1.13, "stable_charges": [0, -1], "transition_levels": [{"charges": "0/-1", "above_valence_band_eV": 0.01, "below_conduction_band_eV": 1.12, "kind": "shallow acceptor"}], "formation_energy_with_fermi_level_at_valence_band_top_eV": {"0": 1.67, "-1": 1.69}, "formation_energy_with_fermi_level_in_mid_gap_eV": 1.12, "growth_for_these_energies": {"favours_the_defect": "most", "chemical_potentials_from_elements_at_0_K_eV": {"Mg": -1.16, "Ga": 0.0}, "in_equilibrium_with": ["elemental Ga", "elemental Ge", "solid MgTe from the Materials Project"]}}, "ground_state": {"method": "r²SCAN+rVV10", "program": "our DFT code", "energy_above_hull_meV_per_atom": 0, "magnetic_order": "none"}, "notes_on_the_results": {"notes": ["Aligned by the mean electrostatic potential, HSE06's valence-band top lies 0.13 eV below r²SCAN+rVV10's, and its conduction-band bottom 0.23 eV above r²SCAN+rVV10's, whose gap is 0.77 eV with the supercell's settings. These values leave out spin–orbit coupling, which narrows the ground state's gap by 0.17 eV. Unless it is said below, a deep level stays put while those edges move, so its depth changes by that edge's shift.", "The level (0/−1) is shallow: no deeper state of its hole was found by a search that began in PBEsol, and a hydrogen-like model with a calculated band mass of 0.28 free-electron masses binds it by roughly 0.015 eV.", "At a charge of −1, it has 2 Ge at 2.53 Å and 2 Te at 2.76 Å, where Ga had 2 Ge at 2.43 Å and 2 Te at 2.73 Å.", "With the Fermi level at the valence-band top, the formation energy is 2.01 eV at a charge of +1. By these runs that charge is never stable, and in a larger cell the defect may not keep it."]}, "run_times": {"this_property": ["Our DFT code, r²SCAN single point, 2 runs (8 atoms): 12 s (75 k-points) and 16 s (200 k-points) on 4 vCPUs (Intel Xeon).", "Our DFT code, r²SCAN single point with band energies, 3 runs (8 atoms): from 6 s (5×5×5 k-mesh, bands at 4 k-points) to 23 s (147 k-points, bands at 3 k-points) on 4 vCPUs, summing to 51 s.", "Our DFT code, HSE06 single point with band energies (8 atoms, 75 k-points, bands at 3 k-points): 58 s on 16 vCPUs (AMD EPYC).", "Our DFT code, r²SCAN DFPT Γ-point phonons, permittivity and Born charges with their ground state (8 atoms, 200 k-points, further k-points of its own for the field's response): 3.3 min on 4 vCPUs (AMD EPYC 9R45).", "pydefect, finite-size charge corrections, 6 runs: 2 to 3 s each on 4 vCPUs, summing to 15 s.", "Its runs, timed or not, include those on the perfect crystal, and any on an element, but not those behind its hull of competing phases."]}}